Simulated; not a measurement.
{"formula": "La2Ir3PdGa4", "space_group": "P-4m2", "property": "orbital make-up of the electronic states", "method": {"name": "r²SCAN, with Löwdin's projections of the states", "program": "our DFT code", "known_error": "In our tests on 61 crystals, our DFT code and VASP agreed within 0.05 eV on a centre and 1 point on a share nine times in ten, but another choice of orbitals often changes a share by 10 to 60% of itself, and typically moves a centre by 0.1 eV, or by 0.3 for an early metal's d and 0.7 for a metal's p."}, "notes": ["Our DFT code projects the states on free atoms' orbitals, made orthogonal by Löwdin's method, and our own script averages over energy, so counts and shares are approximate.", "A shell's centre is the mean energy of the middle 80% of its filled states, over all its element's atoms, and its marks are the means around their 10% and 90% points. Its count includes its share of the bonds, so a formally empty shell has one too.", "Energies are from the Fermi level, and states are counted down to −12 eV, or −17 for La 5d, Ga 4s and Ga 4p. A shell may have gaps between its marks, so its centre is a mean and needn't be a level. Weight in a distant band can pull a mark far out, and the centre too.", "Densities of states are of both spins, and are converged to about 5%, except beside narrow peaks and in dips. Those at the Fermi level are averaged over about 0.1 eV, so beside a steep edge they take in its tail.", "The rest of the states lies in shells that aren't named, such as most elements' outer s, or in no orbital, as between the atoms. Most metals' empty p shells aren't projected on, so their neighbours' counts and shares take in part of that weight.", "The d shell of La is wide enough to take in part of the neighbours' states, so its weight in the filled states and at the Fermi level can be too high.", "The f shell of La is empty in the free atom, so its count is mixed in from other states, and its weight in the filled states and at the Fermi level depends much on the projection.", "These states are calculated without spin–orbit coupling, which would split Ir 5d."], "structure": {"cell": {"a": 4.289, "c": 10.348}, "sites": [["La", "2g", 0, 0.5, 0.2504], ["Ir", "1a", 0, 0, 0], ["Ir", "2g", 0, 0.5, 0.6316], ["Pd", "1b", 0.5, 0.5, 0], ["Ga", "1c", 0.5, 0.5, 0.5], ["Ga", "1d", 0, 0, 0.5], ["Ga", "2g", 0, 0.5, 0.8738]], "relaxed_in": "r²SCAN", "starting_structure": "a calculated one from the Alexandria database"}, "values": {"filled_shells": {"La 5d": {"electrons_per_atom": 2.0, "centre_eV": -2.98, "lower_mark_eV": -7.1, "upper_mark_eV": -0.4}, "La 4f": {"electrons_per_atom": 0.2, "centre_eV": -2.02, "lower_mark_eV": -4.6, "upper_mark_eV": -0.3}, "Ir 5d": {"electrons_per_atom": 8.1, "centre_eV": -2.66, "lower_mark_eV": -4.6, "upper_mark_eV": -1.4}, "Pd 4d": {"electrons_per_atom": 9.2, "centre_eV": -3.68, "lower_mark_eV": -5.1, "upper_mark_eV": -2.3}, "Ga 4s": {"electrons_per_atom": 1.1, "centre_eV": -7.0, "lower_mark_eV": -8.8, "upper_mark_eV": -2.3}, "Ga 4p": {"electrons_per_atom": 2.0, "centre_eV": -3.32, "lower_mark_eV": -6.4, "upper_mark_eV": -0.6}}, "states_at_the_fermi_level_per_eV_per_atom": 0.57, "mean_states_per_eV_per_atom_in_ranges_from_the_fermi_level": {"−1.5 to 0 eV": 0.44, "−0.3 to 0 eV": 0.46, "0 to 0.3 eV": 0.71, "0 to 1.5 eV": 0.59}, "shares_at_the_fermi_level_percent": {"Ga 4p": 32, "Ir 5d": 25, "La 5d": 24, "Ga 4s": 4, "La 4f": 4, "Pd 4d": 3, "the rest": 7}, "states_at_the_fermi_level_per_eV_per_atom_of_its_element": {"La 5d": 0.69, "La 4f": 0.1, "Ir 5d": 0.48, "Pd 4d": 0.19, "Ga 4s": 0.06, "Ga 4p": 0.46}}, "ground_state": {"method": "r²SCAN", "program": "our DFT code", "energy_above_hull_meV_per_atom": 4, "magnetic_order": "none"}, "notes_on_the_results": {"notes": ["Within 1.5 eV of the Fermi level the density of states, per eV and atom and averaged over about 0.1 eV, is highest (0.78) at +0.40 eV. It stays above half of that from −0.78 to +1.38 eV. Within 1.5 eV of the Fermi level it is lowest (0.27) at −0.95 eV."]}, "run_times": {"this_property": ["Our DFT code, r²SCAN single point with density of states (10 atoms, 256 k-points, 1,575-point k-mesh for the density of states): 30 s on 16 vCPUs (AMD EPYC)."]}}